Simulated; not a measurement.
{"formula": "ScRh2In", "space_group": "P4/mmm", "property": "orbital make-up of the electronic states", "method": {"name": "r²SCAN, with Löwdin's projections of the states", "program": "our DFT code", "known_error": "In our tests on 61 crystals, our DFT code and VASP agreed within 0.05 eV on a centre and 1 point on a share nine times in ten, but another choice of orbitals often changes a share by 10 to 60% of itself, and typically moves a centre by 0.1 eV, or by 0.3 for an early metal's d and 0.7 for a metal's p."}, "notes": ["Our DFT code projects the states on free atoms' orbitals, made orthogonal by Löwdin's method, and our own script averages over energy, so counts and shares are approximate.", "A shell's centre is the mean energy of the middle 80% of its filled states, over all its element's atoms, and its marks are the means around their 10% and 90% points. Its count includes its share of the bonds, so a formally empty shell has one too.", "Energies are from the Fermi level, and states are counted down to −12 eV, or −17 for Sc 3d, In 5s and In 5p. A shell may have gaps between its marks, so its centre is a mean and needn't be a level. Weight in a distant band can pull a mark far out, and the centre too.", "Densities of states are of both spins, and are converged to about 5%, except beside narrow peaks and in dips. Those at the Fermi level are averaged over about 0.1 eV, so beside a steep edge they take in its tail.", "The rest of the states lies in shells that aren't named, such as most elements' outer s, or in no orbital, as between the atoms. Most metals' empty p shells aren't projected on, so their neighbours' counts and shares take in part of that weight.", "The d shell of Sc is wide enough to take in part of the neighbours' states, so its weight in the filled states and at the Fermi level can be too high.", "These states are calculated without spin–orbit coupling, which would split In 5p."], "structure": {"cell": {"a": 4.387, "c": 3.389}, "sites": [["Sc", "1a", 0, 0, 0], ["Rh", "2e", 0, 0.5, 0.5], ["In", "1c", 0.5, 0.5, 0]], "relaxed_in": "r²SCAN", "starting_structure": "a calculated one from the Open Quantum Materials Database"}, "values": {"filled_shells": {"Sc 3d": {"electrons_per_atom": 1.7, "centre_eV": -2.87, "lower_mark_eV": -5.0, "upper_mark_eV": -0.9}, "Rh 4d": {"electrons_per_atom": 8.5, "centre_eV": -2.66, "lower_mark_eV": -4.1, "upper_mark_eV": -1.3}, "In 5s": {"electrons_per_atom": 1.0, "centre_eV": -6.95, "lower_mark_eV": -8.3, "upper_mark_eV": -4.0}, "In 5p": {"electrons_per_atom": 2.2, "centre_eV": -3.47, "lower_mark_eV": -5.8, "upper_mark_eV": -1.0}}, "states_at_the_fermi_level_per_eV_per_atom": 0.11, "mean_states_per_eV_per_atom_in_ranges_from_the_fermi_level": {"−1.5 to 0 eV": 0.51, "−0.3 to 0 eV": 0.12, "0 to 0.3 eV": 0.14, "0 to 1.5 eV": 0.51}, "shares_at_the_fermi_level_percent": {"Rh 4d": 38, "In 5p": 30, "Sc 3d": 17, "In 5s": 5, "the rest": 11}, "states_at_the_fermi_level_per_eV_per_atom_of_its_element": {"Sc 3d": 0.077, "Rh 4d": 0.084, "In 5s": 0.022, "In 5p": 0.13}}, "ground_state": {"method": "r²SCAN", "program": "our DFT code", "energy_above_hull_meV_per_atom": 13, "magnetic_order": "none"}, "notes_on_the_results": {"notes": ["Within 1.5 eV of the Fermi level the density of states, per eV and atom and averaged over about 0.1 eV, is highest (1.64) at the lower end of that range. Within 1.5 eV of the Fermi level it is lowest (0.10) at −0.05 eV.", "The remaining notes are on the crystal's structure and ground state.", "The crystal lies 13 meV per atom above another structure of this formula, one from the Materials Project in space group Fm-3m."]}, "run_times": {"this_property": ["Our DFT code, r²SCAN single point with density of states (4 atoms, 704 k-points, 4,275-point k-mesh for the density of states): 20 s on 4 vCPUs (AMD EPYC)."]}}